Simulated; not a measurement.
{"formula": "SrCu2SiS4", "space_group": "I222", "property": "lattice thermal conductivity", "of": {"temperature_K": 300}, "method": {"name": "harmonic phonons by finite displacements in r²SCAN", "program": "Our DFT code for the forces and phonopy 4.13 for the interpolation, with our own scripts for the force constants and sums", "known_error": "In our tests of r²SCAN, 11 of 136 crystals with a measured structure had an imaginary mode, and in 7 crystals whose lowest mode was at 20i to 73i cm⁻¹, VASP's lay within 9 cm⁻¹ of it."}, "notes": ["Wavevectors q are in the reciprocal axes of the conventional cell.", "The remaining notes are on the crystal's structure and ground state.", "r²SCAN puts Cu's and Ag's filled d levels too high, so such a compound's gap is typically 0.6 to 1.1 eV too narrow, and can close."], "caution": "Some of these results are doubtful; see the notes after them.", "structure": {"cell": {"a": 6.17, "b": 6.789, "c": 7.741}, "sites": [["Sr", "2a", 0, 0, 0], ["Cu", "4j", 0, 0.5, 0.179], ["Si", "2c", 0, 0, 0.5], ["S", "8k", 0.2008, 0.1801, 0.34]], "relaxed_in": "r²SCAN", "starting_structure": "a calculated one from the Alexandria database"}, "values": {"conductivity_W_per_m_K": null}, "ground_state": {"method": "r²SCAN", "program": "our DFT code", "energy_above_hull_meV_per_atom": 39, "magnetic_order": "none"}, "notes_on_the_results": {"notes": ["No conductivity was calculated, since the Boltzmann equation needs every phonon to be real.", "There are imaginary modes at 5 of the 5 wavevectors that were calculated. The lowest calculated mode is 58i cm⁻¹ at the zone-boundary point q = (0, 0, 1). It has 93% of its kinetic energy on Cu, and moves the atoms mostly along b. Cu moves furthest. So the crystal would distort at 0 K, unless zero-point motion prevents it. Heat can make such a structure stable, which harmonic phonons can't show."]}, "run_times": {"this_property": ["Our DFT code, r²SCAN single point, 15 runs (8 atoms, 192 k-points): 18 to 37 s each on 4 vCPUs, summing to 6.6 min.", "Our DFT code, r²SCAN single point, 43 runs (16 atoms, 96 k-points): 12 to 31 s each on 16 vCPUs, summing to 11 min.", "Our DFT code, r²SCAN DFPT permittivity and Born charges with their ground state (8 atoms, 5×5×5 k-mesh, further k-points of its own for the field's response): 18 s on 16 vCPUs (AMD EPYC).", "phonopy, phonon spectrum and thermal properties from given force constants (8 atoms): 3 s on 4 vCPUs (Intel Xeon).", "phonopy, phonon density of states from given force constants (8 atoms): 2 s on 4 vCPUs (Intel Xeon).", "Together these used 3.5 vCPU-hours."]}}